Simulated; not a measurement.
{"formula": "La4Ag3", "space_group": "I4/mmm", "property": "electric field gradients and quadrupole couplings", "method": {"name": "r²SCAN", "program": "dft", "known_error": "In our tests on 74 crystals, none a known magnet or with a U, 83 quadrupole couplings lay typically 10% from the measured ones, but small ones can be far off, and in four salts with nearly degenerate d orbitals Fe's Mössbauer splittings were mostly 1.6 to 3 times too large."}, "notes": ["The gradients are for atoms at rest. Vzz is the tensor's principal value of largest size. A coupling is the size of eQVzz/h, for the isotope's tabulated quadrupole moment Q (Stone, IAEA, INDC(NDS)-0833, 2021). A site's number counts its element's sites in the structure's order.", "The gradients are those of the magnetic state, whose order, uneven filling of the orbitals or slight distortion can give a site a gradient or an asymmetry that the structure's symmetry forbids. Where it makes a site's atoms differ, the largest is given. An NQR line leaves out the hyperfine field of that order, which would split it.", "The remaining notes are on the crystal's structure and ground state.", "r²SCAN can give a metal moments that are too large, or that the real one lacks, and can choose the wrong order."], "caution": "Some of these results are doubtful; see the notes after them.", "values": {"sites": {"La1": {"Vzz_1e21_V_per_m2": -0.62, "asymmetry": 0.0, "Vzz_axis": "along c (towards a neighbouring Ag)", "isotope": "139La", "quadrupole_coupling_size_MHz": 3.07, "highest_NQR_line_MHz": 0.658}, "La2": {"Vzz_1e21_V_per_m2": 3.24, "asymmetry": 0.0, "Vzz_axis": "along c", "isotope": "139La", "quadrupole_coupling_size_MHz": 16.1, "highest_NQR_line_MHz": 3.46}, "Ag1": {"Vzz_1e21_V_per_m2": -3.68, "asymmetry": 0.0}, "Ag2": {"Vzz_1e21_V_per_m2": -1.71, "asymmetry": 0.0}}}, "structure": {"cell": {"a": 3.853, "c": 27.975}, "sites": [["La", "4e", 0, 0, 0.1624], ["La", "4e", 0, 0, 0.4333], ["Ag", "2a", 0, 0, 0], ["Ag", "4e", 0, 0, 0.2754]], "relaxed_in": "r²SCAN", "starting_structure": "a calculated one from the Alexandria database"}, "ground_state": {"method": "r²SCAN", "program": "dft", "energy_above_hull_meV_per_atom": 62, "magnetic_order": "ferromagnetic"}, "notes_on_the_results": {"notes": ["At Ag1 and Ag2, a coarser mesh of k-points may change the gradient by up to a quarter, or by 0.04 × 10²¹ V/m² where it is small."]}, "run_times": {"this_property": ["r²SCAN single point with electric field gradients, 2 runs (7 atoms, spin-polarised): 37 s (1,152 k-points) and 48 s (2,048 k-points) on 16 vCPUs (AMD EPYC)."]}}